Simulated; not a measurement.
{"property": "how strain changes a hop's barrier", "host": "zinc-blende ZnTe", "formula": "ZnTe", "defect": "Si on a site of Zn paired with a vacancy of Zn", "symbol": "Si_Zn–v_Zn", "method": "Plane-wave PAW DFT, in a supercell of 256 sites with one k-point away from Γ, Gaussian smearing of 0.01 eV and no symmetry, at 0 K and without vibrations, dispersion or spin–orbit coupling. The starts are the lowest form and the highest saddle of the lowest path for long-range travel that a search with elastic bands had found in r²SCAN, without strain and with an older build. That path keeps the vacancy within 6.0 Å of the guest. r²SCAN relaxed the atoms to 0.005 eV/Å without strain, and to 0.01 at each strain of the series. The saddle, to twice those forces, came from a minimum-mode search that tested its curvature and order once but not its ends, and was mostly followed by relaxations across that mode and our own Newton steps along it. HSE06 and PBEsol each moved the atoms again, without strain. Each method has its own lattice and elastic constants, and its cutoff's middle is 450 eV in r²SCAN, 390 eV in HSE06 and 390 eV in PBEsol. Each relaxed cell was searched for lower electronic states. A strained one starts from the unstrained structure and magnetic order, so another form may come lower under strain. Dipoles come from the stress less the perfect supercell's, averaged over the defect's own symmetry.", "known_error": "This kind missed its check against measurements. The main methods missed five measured migration volumes, all small, by 93% of their mean size on average. Only one was in a host with a gap, germanium, where r²SCAN has the right sign but over twice the size. No saddle's anisotropy was checked. A migration volume can depend on the supercell's size, mostly in oxides and Ge. In r²SCAN a larger supercell changed 13 of 77 migration volumes by over 10% and 0.5 Å³, with a median of 19% among those. Ten of them were among the 32 in oxides, and two among the five in Ge.", "definitions": "Strain and stress are positive in tension. The conventional cell's a lies along x and its b in the plane of x and y, and tensors are listed as xx, yy, zz, yz, xz and xy. The elastic dipole is minus the formation energy's slope in the strain, with the atoms' chemical potentials fixed. The relaxation volume is that energy's slope in the pressure, where 1 Å³ is 6.24 meV/GPa. It's the crystal's change of volume at a fixed number of sites. An atom's listed neighbours are only its nearest, and may leave out bonds that are over about a tenth longer. So these volumes and the series leave out the new site that a vacancy's atom may take elsewhere, which its formation volume and enthalpy would include. The barrier is the saddle's energy over the lowest form's, which needn't lie beside it, and leaves out the defect's formation. The migration dipole is the saddle's less the mean over the lowest form's orientations, and a positive migration volume means that pressure raises the barrier. Under biaxial strain the crystal is a film on the named plane with a free face, and under uniaxial stress a bar along the named direction with free sides, both by linear elasticity. Slopes are for the printed orientation under each equivalent plane or direction. The series takes at each sign the one that lowers the energy most, as if the defect could turn, and does so for the form and the saddle separately, so it gives the easiest copy of this hop, which needn't be enough for long-range travel. The barrier's slopes hold only while a strain splits the lowest form's orientations by less than kT.", "notes": ["This charge needn't be the stable one at a given Fermi level.", "The test that the saddle is of first order didn't settle."], "host_crystal": {"space_group": "F-43m", "a_b_c_Å": {"r²SCAN": [6.114, 6.114, 6.114], "HSE06": [6.146, 6.146, 6.146], "PBEsol": [6.066, 6.066, 6.066]}, "volume_per_atom_Å3": {"r²SCAN": 28.57, "HSE06": 29.02, "PBEsol": 27.9}, "bulk_modulus_GPa": {"r²SCAN": 50, "HSE06": 48, "PBEsol": 50}, "elastic_constants_in_r²SCAN_GPa": {"C11": 72, "C12": 39, "C44": 34}, "band_gap_eV": {"r²SCAN": 1.8, "HSE06": 2.16, "PBEsol": 1.24}, "gap_under_pressure_meV_per_GPa": {"r²SCAN": 101.0, "HSE06": 109.3, "PBEsol": 94.1}}, "lowest_form": {"charge": 0, "net_spin_μB": 0, "structure_in_r²SCAN": {"point_group_within_0.04_Å": "m", "in_words": "One Si has 4 Te at 2.52 to 2.59 Å, and lies on a site of Zn, which in the perfect crystal has 4 neighbours at a mean 2.65 Å. A site of Zn, which in the perfect crystal has 4 neighbours at a mean 2.65 Å, is empty, with 4 Te at 2.46 to 2.56 Å from its middle.", "nearest_atoms_Å": ["Si -1.52 -1.52 -0.03", "Te 2.94 2.94 -1.41", "Te 2.97 0.12 1.44", "Te 0.12 2.97 1.44", "Te 0.00 0.00 -1.34", "Te -3.05 -3.05 -1.47", "Te -0.05 -2.99 1.50", "Te -2.99 -0.05 1.50"]}, "Bader_charges_and_volumes_in_r²SCAN": "Si +0.80 e and 17.9 Å³; the perfect host's Te -0.61 e and 40.1 Å³; the perfect host's Zn +0.61 e and 17.0 Å³", "elastic_dipole_eV": {"r²SCAN": [-3.7, -3.7, -4.3, 0.0, 0.0, 0.5], "HSE06": [-3.8, -3.8, -4.6, 0.0, 0.0, 0.7], "PBEsol": [-5.3, -5.3, -5.7, -0.1, -0.1, 0.3]}, "relaxation_volume_Å3": {"r²SCAN": -12.6, "HSE06": -13.7, "PBEsol": -17.2}}, "saddle": {"charge": 0, "net_spin_μB": 0, "structure_in_r²SCAN": {"point_group_within_0.04_Å": "mm2", "in_words": "One Si lies between the sites, with 1 Te at 2.46 Å and 4 Te at 2.92 Å. A site of Zn, which in the perfect crystal has 4 neighbours at a mean 2.65 Å, is empty, with 3 Te at 2.43 to 2.53 Å and 1 Te at 2.80 Å from its middle. A site of Zn, which in the perfect crystal has 4 neighbours at a mean 2.65 Å, is empty, with 3 Te at 2.43 to 2.53 Å and 1 Te at 2.79 Å from its middle.", "nearest_atoms_Å": ["Si 0.00 0.00 0.46", "Te -2.92 -2.92 -1.65", "Te 2.93 2.93 -1.65", "Te 0.00 0.01 -2.00", "Te 0.05 -2.80 1.28", "Te 2.80 -0.05 1.28", "Te -2.80 0.05 1.28", "Te -0.05 2.80 1.28"]}, "Bader_charges_and_volumes_in_r²SCAN": "Si +0.70 e and 18.5 Å³", "elastic_dipole_eV": {"r²SCAN": [-7.9, -7.9, -1.7, 0.0, 0.0, -1.0], "HSE06": [-8.9, -8.9, -2.0, 0.0, 0.0, -0.6], "PBEsol": [-8.8, -8.8, -3.9, 0.0, 0.0, -1.7]}, "relaxation_volume_Å3": {"r²SCAN": -18.7, "HSE06": -22.2, "PBEsol": -22.8}}, "hop": {"largest_moves_between_its_ends": "Si by (3.0, 3.0, 0.0) Å", "barrier_eV": {"r²SCAN": 1.93, "HSE06": 2.11, "PBEsol": 1.66}, "migration_dipole_eV": {"r²SCAN": [-3.9, -3.9, 2.2, 0.0, 0.0, -1.0], "HSE06": [-4.8, -4.8, 2.1, 0.0, 0.0, -0.6], "PBEsol": [-3.4, -3.4, 1.5, 0.0, 0.0, -1.7]}, "migration_volume_Å3": {"r²SCAN": -6.1, "HSE06": -8.5, "PBEsol": -5.6}, "slopes_of_the_barrier": {"meV_per_%_of_biaxial_strain": {"(0 0 1)": {"r²SCAN": 103, "HSE06": 119, "PBEsol": 85}, "(0 1 0), (1 0 0)": {"r²SCAN": -26, "HSE06": -24, "PBEsol": -19}}, "meV_per_%_of_strain_under_uniaxial_stress": {"[1 1 0]": {"r²SCAN": 61, "HSE06": 65, "PBEsol": 59}, "[1 -1 0]": {"r²SCAN": 41, "HSE06": 52, "PBEsol": 24}, "[1 0 -1], [0 1 1], [0 1 -1], [1 0 1]": {"r²SCAN": -13, "HSE06": -12, "PBEsol": -9}}}, "classical_rates_with_an_assumed_prefactor_of_1e13_per_s": {"at_400_°C": {"log10_of_hops_per_s": {"r²SCAN": -1.4, "HSE06": -2.8, "PBEsol": 0.6}, "factor_at_1_GPa_of_pressure": {"r²SCAN": 1.9, "HSE06": 2.5, "PBEsol": 1.8}, "range_of_the_methods_in_decades": 3.4}}}, "agreement_of_the_methods": "Each of the defect's volumes and slopes has 3 methods. Of the 8 that aren't close to zero, they agree on every sign, and their range is a median 27% of the largest size.", "series_in_r²SCAN": {"hydrostatic_pressure": {"volume_change_%": [-1.5, 0.0, 1.5], "pressure_GPa": [0.77, 0.0, -0.72], "lowest_form": {"change_in_formation_energy_meV": [-66, 0, 52], "mean_distance_from_Si_to_its_4_nearest_Te_Å": [2.562, 2.57, 2.577], "mean_distance_from_an_empty_site_of_Zn_to_its_neighbours_Å": [2.448, 2.486, 2.523]}, "saddle": {"change_in_formation_energy_meV": [-95, 0, 79], "mean_distance_from_Si_to_its_1_nearest_Te_Å": [2.46, 2.465, 2.471], "mean_distance_from_an_empty_site_of_Zn_to_its_neighbours_Å": [2.545, 2.571, 2.598]}, "barrier_eV": [1.901, 1.93, 1.957]}, "biaxial_strain_on_(0 0 1)_unless_another_is_named": {"strain_%": [-2.0, -1.0, 0.0, 1.0, 2.0], "stress_GPa": [-1.47, -0.71, 0.0, 0.66, 1.27], "volume_change_per_unit_strain": 0.91, "lowest_form": {"plane": ["(0 1 0)", "(0 1 0)", null, "(0 0 1)", "(0 0 1)"], "change_in_formation_energy_meV": [-100, -45, 0, 21, 29], "mean_distance_from_Si_to_its_4_nearest_Te_Å": [2.559, 2.564, 2.57, 2.573, 2.575], "mean_distance_from_an_empty_site_of_Zn_to_its_neighbours_Å": [2.447, 2.466, 2.486, 2.512, 2.539]}, "saddle": {"plane": ["(0 0 1)", "(0 0 1)", null, "(0 1 0)", "(0 1 0)"], "change_in_formation_energy_meV": [-306, -146, 0, -6, -40], "mean_distance_from_Si_to_its_1_nearest_Te_Å": [2.471, 2.468, 2.465, 2.478, 2.486], "mean_distance_from_an_empty_site_of_Zn_to_its_neighbours_Å": [2.535, 2.553, 2.571, 2.587, 2.603]}, "barrier_eV": [1.724, 1.829, 1.93, 1.903, 1.861]}, "uniaxial_stress_along_[1 1 0]_unless_another_is_named": {"strain_%": [-1.0, 0.0, 1.0], "stress_GPa": [-0.69, 0.0, 0.66], "volume_change_per_unit_strain": 0.45, "lowest_form": {"direction": ["[0 1 1]", null, "[1 1 0]"], "change_in_formation_energy_meV": [-23, 0, 5], "mean_distance_from_Si_to_its_4_nearest_Te_Å": [2.567, 2.57, 2.57], "mean_distance_from_an_empty_site_of_Zn_to_its_neighbours_Å": [2.476, 2.486, 2.5]}, "saddle": {"direction": ["[1 1 0]", null, "[1 0 -1]"], "change_in_formation_energy_meV": [-82, 0, -2], "mean_distance_from_Si_to_its_1_nearest_Te_Å": [2.467, 2.465, 2.475], "mean_distance_from_an_empty_site_of_Zn_to_its_neighbours_Å": [2.559, 2.571, 2.58]}, "barrier_eV": [1.871, 1.93, 1.923]}}, "run_times": ["r²SCAN relaxation and search for lower states of the perfect supercell, in the DFT code (256 atoms): 494 s on 32 vCPUs (AMD EPYC).", "r²SCAN relaxation and search for lower states, in the DFT code (255 atoms): 688 s on 32 vCPUs (AMD EPYC 9755).", "r²SCAN relaxations and searches for lower states under strain of the perfect supercell, in the DFT code, 6 runs (256 atoms): 1,006 to 2,135 s each on 32 vCPUs (AMD EPYC 9755, Intel Xeon 6975P-C).", "r²SCAN relaxations and searches for lower states under strain, in the DFT code (255 atoms): 5,429 s on 32 vCPUs (AMD EPYC 9755).", "r²SCAN saddle search and search for lower states, in the DFT code (255 atoms): 5,668 s on 32 vCPUs (Intel Xeon Platinum 8488C).", "r²SCAN saddle searches and searches for lower states under strain, in the DFT code (255 atoms): 17,063 s on 32 vCPUs (Intel Xeon 6975P-C).", "HSE06 relaxation and search for lower states of the perfect supercell, in the DFT code (256 atoms): 110 s on one H100.", "HSE06 relaxation and search for lower states, in the DFT code (255 atoms): 127 s on one H100.", "HSE06 saddle search and search for lower states, in the DFT code (255 atoms): 128 s on one H100.", "PBEsol relaxation and search for lower states of the perfect supercell, in the DFT code (256 atoms): 418 s on 32 vCPUs (AMD EPYC 9755).", "PBEsol relaxation and search for lower states, in the DFT code (255 atoms): 471 s on 32 vCPUs (Intel Xeon 6975P-C).", "PBEsol saddle search and search for lower states, in the DFT code (255 atoms): 2,016 s on 32 vCPUs (AMD EPYC 9755)."]}